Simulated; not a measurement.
{"formula": "Ba3AgGa", "space_group": "C2/m", "property": "plasma frequency and Fermi velocity", "method": {"name": "r²SCAN", "program": "The DFT code and BoltzTraP2 26.3.1", "known_error": "In our tests on 28 metals, its plasma frequencies missed the measured ones by 13% in the median and were mostly too high, most of all in the magnets Fe and FeSn, at 1.7 and 2.6 times the measured."}, "notes": ["BoltzTraP2 interpolated the bands from 429 irreducible k-points. The sums over the Fermi surface are at 300 K, without spin–orbit coupling. The plasma frequency is Drude's, unscreened. All electrons are taken to have one mean free path λ, which isn't calculated. Correlations that make electrons heavier are left out.", "These are the figures of the magnetic order that is given, and can change much with that order.", "The remaining notes are on the crystal's structure and ground state.", "r²SCAN can give a metal moments that are too large, or that the real one lacks, and can choose the wrong order."], "structure": {"cell": {"a": 23.782, "b": 4.454, "c": 8.283, "beta": 99.82}, "sites": [["Ba", "4i", 0.0136, 0, 0.2491], ["Ba", "4i", 0.1831, 0, 0.1431], ["Ba", "4i", 0.359, 0, 0.3555], ["Ag", "4i", 0.4331, 0, -0.0023], ["Ga", "4i", 0.2444, 0, 0.5725]], "relaxed_in": "r²SCAN", "starting_structure": "a calculated one from the Alexandria database"}, "values": {"plasma_frequency_eV": 1.23, "rms_fermi_velocity_1e5_m_per_s": 1.73, "resistivity_times_mean_free_path_1e-16_ohm_m2": 61.4, "lowest_plasma_frequency_eV": 1.01, "highest_plasma_frequency_eV": 1.49, "resistivity_times_mean_free_path_along_best_axis_1e-16_ohm_m2": 43.9, "resistivity_times_mean_free_path_along_worst_axis_1e-16_ohm_m2": 87.0, "spin_polarisation_of_current_percent": 6}, "ground_state": {"method": "r²SCAN", "program": "dft", "energy_above_hull_meV_per_atom": 43, "magnetic_order": "ferromagnetic", "kind_of_order_is_decided_in_this_method": false}, "notes_on_the_results": {"notes": ["The plasma frequency is 1.49 eV along b, 1.15 at 35° from [101] and 1.01 at 17° from [10−1], with a root mean square of 1.23.", "The resistivity times λ is 43.9 × 10⁻¹⁶ Ω m² along b, 68.6 at 33° from the normal to the ab plane and 87.0 at 15° from [10−1], with a harmonic mean of 61.4.", "The mean plasma frequency is 0.90 eV for the majority spin and 0.85 eV for the minority spin, which add in squares. In these sums the two spins have 0.44 and 0.40 states per eV and atom, with root-mean-square velocities of 1.74 and 1.73 × 10⁵ m/s. With one relaxation time, the current's spin polarisation is 6%, in favour of the majority spin."]}, "run_times": {"this_property": ["r²SCAN single point with band energies, 5 runs (10 atoms, 225 k-points, spin-polarised): from 68 s (bands at 59 k-points) to 2.5 min (bands at 320 k-points) on 16 vCPUs (AMD EPYC), summing to 9.9 min.", "BoltzTraP2, band interpolation and Boltzmann transport, 3 runs (10 atoms, 14 bands): from 4 s (59 irreducible k-points) to 4 s (429 irreducible k-points) on 4 vCPUs (AMD EPYC), summing to 12 s.", "Together these used 2.7 vCPU-hours."]}}